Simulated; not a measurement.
{"formula": "Ag2S", "space_group": "Cmcm", "property": "orbital make-up of the electronic states", "method": {"name": "r²SCAN, with Löwdin's projections of the states", "program": "our DFT code", "known_error": "In our tests on 61 crystals, our DFT code and VASP agreed within 0.05 eV on a centre and 1 point on a share nine times in ten, but another choice of orbitals often changes a share by 10 to 60% of itself, and typically moves a centre by 0.1 eV, or by 0.3 for an early metal's d and 0.7 for a metal's p."}, "notes": ["Our DFT code projects the states on free atoms' orbitals, made orthogonal by Löwdin's method, and our own script averages over energy, so counts and shares are approximate.", "A shell's centre is the mean energy of the middle 80% of its filled states, over all its element's atoms, and its marks are the means around their 10% and 90% points. Its count includes its share of the bonds, so a formally empty shell has one too.", "Energies are from the valence-band top, and states are counted down to −12 eV, or −17 for S 3p. A shell may have gaps between its marks, so its centre is a mean and needn't be a level. Weight in a distant band can pull a mark far out, and the centre too.", "The shares of the highest filled and the lowest empty state are means over any states that are degenerate with them. Those within 0.3 eV can differ, since a flatter band nearby can outweigh that state.", "The remaining notes are on the crystal's structure and ground state.", "r²SCAN puts Cu's and Ag's filled d levels too high, so such a compound's gap is typically 0.6 to 1.1 eV too narrow, and can close."], "caution": "Some of these results are doubtful; see the notes after them.", "structure": {"cell": {"a": 4.76, "b": 6.962, "c": 7.381}, "sites": [["Ag", "4a", 0, 0, 0], ["Ag", "4c", 0, 0.387, 0.25], ["S", "4c", 0, 0.7751, 0.25]], "relaxed_in": "r²SCAN", "starting_structure": "a calculated one from the Materials Project"}, "values": {"filled_shells": {"Ag 4d": {"electrons_per_atom": 9.8, "centre_eV": -3.54, "lower_mark_eV": -4.9, "upper_mark_eV": -2.1}, "S 3p": {"electrons_per_atom": 4.9, "centre_eV": -3.08, "lower_mark_eV": -5.6, "upper_mark_eV": -0.5}}, "shares_within_0.3_eV_of_the_valence_band_top_percent": {"S 3p": 56, "Ag 4d": 35, "the rest": 9}, "shares_within_0.3_eV_of_the_conduction_band_bottom_percent": {"S 3p": 16, "Ag 4d": 13, "the rest": 71}, "shares_of_the_highest_filled_state_percent": {"S 3p": 57, "Ag 4d": 37, "the rest": 6}, "shares_of_the_lowest_empty_state_percent": {"Ag 4d": 10, "S 3p": 9, "the rest": 82}}, "ground_state": {"method": "r²SCAN", "program": "our DFT code", "energy_above_hull_meV_per_atom": 0, "magnetic_order": "none"}, "notes_on_the_results": {"notes": ["The rest of the states lies in shells that aren't named, such as most elements' outer s, or in no orbital, as between the atoms. At the conduction-band bottom it is so large that the named shells are a poor description. Most metals' empty p shells aren't projected on, so their neighbours' counts and shares take in part of that weight.", "The remaining notes are on the crystal's structure and ground state.", "Only estimates put some other structures of this formula higher, so one may still be lower. They rest partly on a stored DFT result in our DFT code's r²SCAN+rVV10, shifted by a fit to the scale of our DFT code's r²SCAN, and partly on a structure that a learned potential relaxed, and DFT didn't."]}, "run_times": {"this_property": ["Our DFT code, r²SCAN single point with density of states (6 atoms, 196 k-points, 1,568-point k-mesh for the density of states): 9 s on 16 vCPUs (AMD EPYC)."]}}